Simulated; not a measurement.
{"series": "Competing phases: rutile TiO₂ with 2 La for Ti and 1 M for Ti in 8 formula units, in the lowest arrangement found, stress-free", "what_changes": "M", "about": "These values are gathered from the members' own records, and the series may have further members that aren't given here. A pair of members is compared in the methods that have both. The methods disagree on it if two put it in opposite orders, each by more than any stated margin, and it's otherwise too close to tell if one is within that margin. Signs are counted likewise. A percentage is null where the mean size is within the margin. Agreement between methods doesn't show that they're right.", "quantities": [{"quantity": "the anatase phase's energy over the rutile one's, in meV per formula unit", "methods_and_checks": ["DFT in VASP at 0 K, in small ordered cells, from structures that the learned potential PET-MAD proposed. Each functional has its own relaxations, but for HSE06, which is on the r²SCAN+rVV10 structures. Of the checks against measurements that bear on such cells, r²SCAN+rVV10 passed none and missed 1, as the members' records say. A doped cell is one arrangement in one shape of cell, either of which can decide the sign of a change. Every method here puts undoped anatase, brookite and α-PbO₂-type TiO₂ below rutile, though all three are measured to lie above it."], "members": [{"member": "Mo", "note": "As the cell repeats, its added Mo and La atoms form endless rows of sites under 4.7 Å apart. The rutile cell ends in another form in r²SCAN+rVV10 than in PBEsol and the LDA, so their values are for different structures, in which some distances differ by about 1.0 Å or more, even at one volume. The rutile cell is partly rebuilt, since in r²SCAN+rVV10 its framework has 2 bonds that the ideal phase lacks. The rutile cell is partly rebuilt, since in PBEsol and the LDA its framework has 4 bonds that the ideal phase lacks. The functionals end in different forms of the rutile cell, whose framework's bonds number 44 in r²SCAN+rVV10, 48 in PBEsol and 48 in the LDA. From some starts the learned potential relaxed the anatase cell into another structure, which it put about 14 meV per formula unit lower, so that cell is probably only metastable. The anatase cell is partly rebuilt, since its framework has 2 bonds that the ideal phase lacks. HSE06's energy for the rutile cell isn't for the form that r²SCAN+rVV10 kept, but for another of that functional's relaxed forms, which HSE06 puts 11 meV per formula unit lower.", "r²SCAN+rVV10": -127.7, "PBEsol": -133.7, "LDA": -144.8, "HSE06": -155.1}, {"member": "W", "note": "As the cell repeats, its added La and W atoms form endless rows of sites under 4.7 Å apart. The rutile cell ends in another form in the LDA than in r²SCAN+rVV10 and PBEsol, so their values are for different structures, in which some distances differ by about 1.2 Å or more, even at one volume. The rutile cell is partly rebuilt, since in r²SCAN+rVV10 and PBEsol its framework has 4 bonds that the ideal phase lacks. The rutile cell is partly rebuilt, since in the LDA its framework has 7 bonds that the ideal phase lacks. The rutile cell is at the edge of what counts as that phase, since in the LDA its bonds or its shape have changed by more than the search itself allowed. The functionals end in different forms of the rutile cell, whose framework's bonds number 48 in r²SCAN+rVV10, 48 in PBEsol and 52 in the LDA. The anatase cell ends in another form in r²SCAN+rVV10 than in PBEsol and the LDA, so their values are for different structures, in which some distances differ by about 2.0 Å or more, even at one volume. From some starts the learned potential relaxed the anatase cell into another structure, which it put about 43 meV per formula unit lower, so that cell is probably only metastable. The anatase cell is partly rebuilt, since in r²SCAN+rVV10, PBEsol and the LDA its framework has 2 bonds that the ideal phase lacks.", "r²SCAN+rVV10": -116.9, "PBEsol": -120.2, "LDA": -98.6, "HSE06": -136.1}], "agreement": {"margin": 1.5, "all methods": {"on_each_member's_sign": {"agree": 2, "disagree": 0}, "on_each_pair's_order": {"agree": 1, "disagree": 0}}, "PBEsol against r²SCAN+rVV10": {"on_each_member's_sign": {"agree": 2, "disagree": 0}, "on_each_pair's_order": {"agree": 1, "disagree": 0}, "mean_difference": -4.65, "mean_absolute_difference_as_percent_of_the_mean_size": 3.8, "mean_absolute_difference_in_changes_between_members_as_percent_of_their_mean_size": 25.0}, "LDA against r²SCAN+rVV10": {"on_each_member's_sign": {"agree": 2, "disagree": 0}, "on_each_pair's_order": {"agree": 1, "disagree": 0}, "mean_difference": 0.6, "mean_absolute_difference_as_percent_of_the_mean_size": 14.5, "mean_absolute_difference_in_changes_between_members_as_percent_of_their_mean_size": 327.8}, "HSE06 against r²SCAN+rVV10": {"on_each_member's_sign": {"agree": 2, "disagree": 0}, "on_each_pair's_order": {"agree": 1, "disagree": 0}, "mean_difference": -23.3, "mean_absolute_difference_as_percent_of_the_mean_size": 19.1, "mean_absolute_difference_in_changes_between_members_as_percent_of_their_mean_size": 75.9}}}, {"quantity": "the α-PbO₂-type phase's energy over the rutile one's, in meV per formula unit", "methods_and_checks": ["DFT in VASP at 0 K, in small ordered cells, from structures that the learned potential PET-MAD proposed. Each functional has its own relaxations, but for HSE06, which is on the r²SCAN+rVV10 structures. Of the checks against measurements that bear on such cells, r²SCAN+rVV10 passed none and missed 1, as the members' records say. A doped cell is one arrangement in one shape of cell, either of which can decide the sign of a change. Every method here puts undoped anatase, brookite and α-PbO₂-type TiO₂ below rutile, though all three are measured to lie above it."], "members": [{"member": "Mo", "note": "As the cell repeats, its added Mo and La atoms form endless rows of sites under 4.7 Å apart. The rutile cell ends in another form in r²SCAN+rVV10 than in PBEsol and the LDA, so their values are for different structures, in which some distances differ by about 1.0 Å or more, even at one volume. The rutile cell is partly rebuilt, since in r²SCAN+rVV10 its framework has 2 bonds that the ideal phase lacks. The rutile cell is partly rebuilt, since in PBEsol and the LDA its framework has 4 bonds that the ideal phase lacks. The functionals end in different forms of the rutile cell, whose framework's bonds number 44 in r²SCAN+rVV10, 48 in PBEsol and 48 in the LDA. The α-PbO₂-type cell is partly rebuilt, since its framework has 4 bonds that the ideal phase lacks. HSE06's energy for the rutile cell isn't for the form that r²SCAN+rVV10 kept, but for another of that functional's relaxed forms, which HSE06 puts 11 meV per formula unit lower.", "r²SCAN+rVV10": -251.0, "PBEsol": -208.3, "LDA": -274.6, "HSE06": -166.5}, {"member": "W", "note": "As the cell repeats, its added La and W atoms form endless rows of sites under 4.7 Å apart. The rutile cell ends in another form in the LDA than in r²SCAN+rVV10 and PBEsol, so their values are for different structures, in which some distances differ by about 1.2 Å or more, even at one volume. The rutile cell is partly rebuilt, since in r²SCAN+rVV10 and PBEsol its framework has 4 bonds that the ideal phase lacks. The rutile cell is partly rebuilt, since in the LDA its framework has 7 bonds that the ideal phase lacks. The rutile cell is at the edge of what counts as that phase, since in the LDA its bonds or its shape have changed by more than the search itself allowed. The functionals end in different forms of the rutile cell, whose framework's bonds number 48 in r²SCAN+rVV10, 48 in PBEsol and 52 in the LDA. The α-PbO₂-type cell is partly rebuilt, since its framework has 4 bonds that the ideal phase lacks.", "r²SCAN+rVV10": -256.3, "PBEsol": -210.6, "LDA": -251.2, "HSE06": -163.4}], "agreement": {"margin": 1.5, "all methods": {"on_each_member's_sign": {"agree": 2, "disagree": 0}, "on_each_pair's_order": {"agree": 0, "disagree": 1}}, "PBEsol against r²SCAN+rVV10": {"on_each_member's_sign": {"agree": 2, "disagree": 0}, "on_each_pair's_order": {"agree": 1, "disagree": 0}, "mean_difference": 44.2, "mean_absolute_difference_as_percent_of_the_mean_size": 17.4, "mean_absolute_difference_in_changes_between_members_as_percent_of_their_mean_size": 56.6}, "LDA against r²SCAN+rVV10": {"on_each_member's_sign": {"agree": 2, "disagree": 0}, "on_each_pair's_order": {"agree": 0, "disagree": 1}, "mean_difference": -9.25, "mean_absolute_difference_as_percent_of_the_mean_size": 5.7, "mean_absolute_difference_in_changes_between_members_as_percent_of_their_mean_size": 541.5}, "HSE06 against r²SCAN+rVV10": {"on_each_member's_sign": {"agree": 2, "disagree": 0}, "on_each_pair's_order": {"agree": 0, "disagree": 1}, "mean_difference": 88.7, "mean_absolute_difference_as_percent_of_the_mean_size": 35.0, "mean_absolute_difference_in_changes_between_members_as_percent_of_their_mean_size": 158.5}}}]}